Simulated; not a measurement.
{"series": "Hf0.5Zr0.5O2 with n Mg on cation sites and n anion vacancies, in a cell of 32 formula units, as a (001) film at +2% strain", "what_changes": "the number n", "about": "These values are gathered from the members' own records, and the series may have further members that aren't given here. A pair of members is compared in the methods that have both. The methods disagree on it if two put it in opposite orders, each by more than any stated margin, and it's otherwise too close to tell if one is within that margin. Signs are counted likewise. A percentage is null where the mean size is within the margin. Agreement between methods doesn't show that they're right.", "quantities": [{"quantity": "the monoclinic (P2₁/c) phase's energy over that of the polar phase in the film's named orientation, in meV per formula unit", "methods_and_checks": ["DFT, from structures that the learned potential PET-MAD proposed. Each semilocal functional has its own relaxations, and any other method is a single point on those of r²SCAN+rVV10. A film is a bulk cell, strained from its own composition's stress-free polar phase. This phase takes its lowest orientation on that plane in r²SCAN+rVV10, while the polar one that it's set against isn't turned. The other methods mostly keep that orientation, which needn't be their lowest. The nearest checks against measurements follow, for r²SCAN+rVV10. The tetragonal phase's energy over the monoclinic's at 0 K, against the heats of that change in hot HfO2 and ZrO2: 28% too high on 2 values (mark 30%); the change is 98% off. This missed our marks. Whether the dopants with which one lab found a high remanent polarisation (Y, La, Sr, Ba, Nd, Sm and Er) favour polar over monoclinic HfO2, at 6.25%, more than those with a low one (Al, Ga, In, Mg, Co and Ni): 42 of 42 pairs go the right way. This met our marks. The order within either group wasn't tested. Which way HfO2's phases move with more Y, Sr, Ba, Mg or Ce, against experiment: 5 of 6 go the right way. This met our marks. The wrong one is Mg's."], "members": [{"member": "n = 0 (Hf16Zr16O64)", "r²SCAN+rVV10": -70.7, "r²SCAN": -87.9, "PBEsol": -87.8, "LDA": -76.8, "HSE06": -97.8}, {"member": "n = 1 (Zr16Hf15MgO63)", "r²SCAN+rVV10": -69.4, "r²SCAN": -85.1, "PBEsol": -85.1, "LDA": -74.6, "HSE06": -94.7}, {"member": "n = 2 (Hf15Zr15Mg2O62)", "r²SCAN": -86.7, "PBEsol": -86.2, "LDA": -76.0, "HSE06": -94.7}]}, {"quantity": "the best-oriented polar phase's energy over that of the polar phase in the film's named orientation, in meV per formula unit", "methods_and_checks": ["DFT, from structures that the learned potential PET-MAD proposed. Each semilocal functional has its own relaxations, and any other method is a single point on those of r²SCAN+rVV10. A film is a bulk cell, strained from its own composition's stress-free polar phase. This phase takes its lowest orientation on that plane in r²SCAN+rVV10, while the polar one that it's set against isn't turned. The other methods mostly keep that orientation, which needn't be their lowest. The nearest checks against measurements follow, for r²SCAN+rVV10. The tetragonal phase's energy over the monoclinic's at 0 K, against the heats of that change in hot HfO2 and ZrO2: 28% too high on 2 values (mark 30%); the change is 98% off. This missed our marks. Whether the dopants with which one lab found a high remanent polarisation (Y, La, Sr, Ba, Nd, Sm and Er) favour polar over monoclinic HfO2, at 6.25%, more than those with a low one (Al, Ga, In, Mg, Co and Ni): 42 of 42 pairs go the right way. This met our marks. The order within either group wasn't tested. Which way HfO2's phases move with more Y, Sr, Ba, Mg or Ce, against experiment: 5 of 6 go the right way. This met our marks. The wrong one is Mg's."], "members": [{"member": "n = 0 (Hf16Zr16O64)", "r²SCAN+rVV10": -12.2, "r²SCAN": -12.3, "PBEsol": -11.0, "LDA": -10.4, "HSE06": -11.6}, {"member": "n = 1 (Zr16Hf15MgO63)", "r²SCAN+rVV10": -14.5, "r²SCAN": -14.3, "PBEsol": -13.4, "LDA": -13.3, "HSE06": -13.0}, {"member": "n = 2 (Hf15Zr15Mg2O62)", "r²SCAN+rVV10": -14.5, "r²SCAN": -14.4, "PBEsol": -13.6, "LDA": -13.5, "HSE06": -13.5}], "agreement": {"margin": 2.0, "all methods": {"on_each_member's_sign": {"agree": 3, "disagree": 0}, "on_each_pair's_order": {"agree": 0, "disagree": 0, "too_close_to_tell": 3}}, "r²SCAN against r²SCAN+rVV10": {"on_each_member's_sign": {"agree": 3, "disagree": 0}, "on_each_pair's_order": {"agree": 1, "disagree": 0, "too_close_to_tell": 2}, "mean_difference": 0.0667, "mean_absolute_difference_as_percent_of_the_mean_size": 1.0, "mean_absolute_difference_in_changes_between_members_as_percent_of_their_mean_size": null}, "PBEsol against r²SCAN+rVV10": {"on_each_member's_sign": {"agree": 3, "disagree": 0}, "on_each_pair's_order": {"agree": 2, "disagree": 0, "too_close_to_tell": 1}, "mean_difference": 1.07, "mean_absolute_difference_as_percent_of_the_mean_size": 7.8, "mean_absolute_difference_in_changes_between_members_as_percent_of_their_mean_size": null}, "LDA against r²SCAN+rVV10": {"on_each_member's_sign": {"agree": 3, "disagree": 0}, "on_each_pair's_order": {"agree": 2, "disagree": 0, "too_close_to_tell": 1}, "mean_difference": 1.33, "mean_absolute_difference_as_percent_of_the_mean_size": 9.7, "mean_absolute_difference_in_changes_between_members_as_percent_of_their_mean_size": null}, "HSE06 against r²SCAN+rVV10": {"on_each_member's_sign": {"agree": 3, "disagree": 0}, "on_each_pair's_order": {"agree": 0, "disagree": 0, "too_close_to_tell": 3}, "mean_difference": 1.03, "mean_absolute_difference_as_percent_of_the_mean_size": 7.5, "mean_absolute_difference_in_changes_between_members_as_percent_of_their_mean_size": null}}}, {"quantity": "the polar phase's gap, in eV", "methods_and_checks": ["DFT, from structures that the learned potential PET-MAD proposed. Each semilocal functional has its own relaxations, and any other method is a single point on those of r²SCAN+rVV10. A film is a bulk cell, strained from its own composition's stress-free polar phase. The gap counts a defect's level. The nearest checks against measurements follow. The HSE06 gap, against a film of Hf0.5Zr0.5O2: 6% too high on 1 value (mark 10%). This met our marks."], "members": [{"member": "n = 0 (Hf16Zr16O64)", "r²SCAN+rVV10": 4.56, "r²SCAN": 4.59, "PBEsol": 4.03, "LDA": 4.04, "HSE06": 5.7}, {"member": "n = 1 (Zr16Hf15MgO63)", "r²SCAN+rVV10": 4.05, "r²SCAN": 4.14, "PBEsol": 3.65, "LDA": 3.6, "HSE06": 5.21}, {"member": "n = 2 (Hf15Zr15Mg2O62)", "r²SCAN+rVV10": 4.19, "r²SCAN": 4.25, "PBEsol": 3.74, "LDA": 3.72, "HSE06": 5.32}], "agreement": {"margin": 0.03, "all methods": {"on_each_member's_sign": {"agree": 3, "disagree": 0}, "on_each_pair's_order": {"agree": 3, "disagree": 0}}, "r²SCAN against r²SCAN+rVV10": {"on_each_member's_sign": {"agree": 3, "disagree": 0}, "on_each_pair's_order": {"agree": 3, "disagree": 0}, "mean_difference": 0.06, "mean_absolute_difference_as_percent_of_the_mean_size": 1.4, "mean_absolute_difference_in_changes_between_members_as_percent_of_their_mean_size": 11.8}, "PBEsol against r²SCAN+rVV10": {"on_each_member's_sign": {"agree": 3, "disagree": 0}, "on_each_pair's_order": {"agree": 3, "disagree": 0}, "mean_difference": -0.46, "mean_absolute_difference_as_percent_of_the_mean_size": 10.8, "mean_absolute_difference_in_changes_between_members_as_percent_of_their_mean_size": 25.5}, "LDA against r²SCAN+rVV10": {"on_each_member's_sign": {"agree": 3, "disagree": 0}, "on_each_pair's_order": {"agree": 3, "disagree": 0}, "mean_difference": -0.48, "mean_absolute_difference_as_percent_of_the_mean_size": 11.2, "mean_absolute_difference_in_changes_between_members_as_percent_of_their_mean_size": 13.7}, "HSE06 against r²SCAN+rVV10": {"on_each_member's_sign": {"agree": 3, "disagree": 0}, "on_each_pair's_order": {"agree": 3, "disagree": 0}, "mean_difference": 1.14, "mean_absolute_difference_as_percent_of_the_mean_size": 26.8, "mean_absolute_difference_in_changes_between_members_as_percent_of_their_mean_size": 5.9}}}, {"quantity": "the barrier to uniform reversal by the tetragonal structure, in meV per formula unit", "methods_and_checks": ["DFT, from structures that the learned potential PET-MAD proposed. Each semilocal functional has its own relaxations, and any other method is a single point on those of r²SCAN+rVV10. A film is a bulk cell, strained from its own composition's stress-free polar phase. A barrier is its top over the starting state, so it leaves out the larger climb from any lower structure on the way. Barriers have no measured values. The nearest checks against measurements follow, for r²SCAN+rVV10. The steepest slope of a uniform reversal's energy against its polarisation, on the route where it's least, against the coercive fields along c of (111) HfO2 films with Ce, Y or Zr: 7.7 times as large on 5 values (mark 50%). This missed our marks. Films switch by nuclei and moving walls."], "members": [{"member": "n = 0 (Hf16Zr16O64)", "note": "Its own record lists a doubt. In r²SCAN the band by the tetragonal structure falls into another phase, and has its top between two forms of that, so its top (46.3 meV per formula unit) isn't counted as this route's barrier. In LDA the band by the tetragonal structure falls into another phase, and has its top between two forms of that, so its top (61.6 meV per formula unit) isn't counted as this route's barrier.", "r²SCAN+rVV10": 61.0, "PBEsol": 60.6, "HSE06": 61.8}, {"member": "n = 1 (Zr16Hf15MgO63)", "note": "Its own record lists a doubt. In r²SCAN the band by the tetragonal structure doubles back, so its top (45.7 meV per formula unit) isn't counted as this route's barrier. In PBEsol the band by the tetragonal structure settled on another way than in r²SCAN+rVV10, so its top (48.7 meV per formula unit) isn't counted as this route's barrier. In LDA the band by the tetragonal structure falls into another phase, and has its top between two forms of that, so its top (48.9 meV per formula unit) isn't counted as this route's barrier.", "r²SCAN+rVV10": 49.3, "HSE06": 50.6}, {"member": "n = 2 (Hf15Zr15Mg2O62)", "note": "Its own record lists a doubt. In r²SCAN, the reversed state of the route by the tetragonal structure distorted past our own limits for counting it as that phase, or changed its variant. In PBEsol the band by the tetragonal structure doubles back, so its top (38.2 meV per formula unit) isn't counted as this route's barrier.", "r²SCAN+rVV10": 32.1, "LDA": 31.4, "HSE06": 30.2}], "agreement": {"margin": 2.0, "all methods": {"on_each_member's_sign": {"agree": 3, "disagree": 0}, "on_each_pair's_order": {"agree": 3, "disagree": 0}}, "HSE06 against r²SCAN+rVV10": {"on_each_member's_sign": {"agree": 3, "disagree": 0}, "on_each_pair's_order": {"agree": 3, "disagree": 0}, "mean_difference": 0.0667, "mean_absolute_difference_as_percent_of_the_mean_size": 2.8, "mean_absolute_difference_in_changes_between_members_as_percent_of_their_mean_size": 11.1}}}, {"quantity": "the barrier to uniform reversal across the cation planes, in meV per formula unit", "methods_and_checks": ["DFT, from structures that the learned potential PET-MAD proposed. Each semilocal functional has its own relaxations, and any other method is a single point on those of r²SCAN+rVV10. A film is a bulk cell, strained from its own composition's stress-free polar phase. A barrier is its top over the starting state, so it leaves out the larger climb from any lower structure on the way. Barriers have no measured values. The nearest checks against measurements follow, for r²SCAN+rVV10. The steepest slope of a uniform reversal's energy against its polarisation, on the route where it's least, against the coercive fields along c of (111) HfO2 films with Ce, Y or Zr: 7.7 times as large on 5 values (mark 50%). This missed our marks. Films switch by nuclei and moving walls."], "members": [{"member": "n = 0 (Hf16Zr16O64)", "r²SCAN+rVV10": 153.2, "r²SCAN": 173.6, "PBEsol": 155.6, "LDA": 142.1, "HSE06": 193.9}, {"member": "n = 1 (Zr16Hf15MgO63)", "r²SCAN+rVV10": 150.1, "r²SCAN": 167.5, "PBEsol": 150.8, "LDA": 140.1, "HSE06": 184.9}, {"member": "n = 2 (Hf15Zr15Mg2O62)", "r²SCAN+rVV10": 158.4, "r²SCAN": 170.1, "PBEsol": 153.4, "LDA": 148.0, "HSE06": 182.9}], "agreement": {"margin": 2.0, "all methods": {"on_each_member's_sign": {"agree": 3, "disagree": 0}, "on_each_pair's_order": {"agree": 0, "disagree": 1, "too_close_to_tell": 2}}, "r²SCAN against r²SCAN+rVV10": {"on_each_member's_sign": {"agree": 3, "disagree": 0}, "on_each_pair's_order": {"agree": 2, "disagree": 1}, "mean_difference": 16.5, "mean_absolute_difference_as_percent_of_the_mean_size": 10.7, "mean_absolute_difference_in_changes_between_members_as_percent_of_their_mean_size": 104.8}, "PBEsol against r²SCAN+rVV10": {"on_each_member's_sign": {"agree": 3, "disagree": 0}, "on_each_pair's_order": {"agree": 2, "disagree": 1}, "mean_difference": -0.633, "mean_absolute_difference_as_percent_of_the_mean_size": 1.8, "mean_absolute_difference_in_changes_between_members_as_percent_of_their_mean_size": 89.2}, "LDA against r²SCAN+rVV10": {"on_each_member's_sign": {"agree": 3, "disagree": 0}, "on_each_pair's_order": {"agree": 2, "disagree": 0, "too_close_to_tell": 1}, "mean_difference": -10.5, "mean_absolute_difference_as_percent_of_the_mean_size": 6.8, "mean_absolute_difference_in_changes_between_members_as_percent_of_their_mean_size": 13.3}, "HSE06 against r²SCAN+rVV10": {"on_each_member's_sign": {"agree": 3, "disagree": 0}, "on_each_pair's_order": {"agree": 1, "disagree": 1, "too_close_to_tell": 1}, "mean_difference": 33.3, "mean_absolute_difference_as_percent_of_the_mean_size": 21.7, "mean_absolute_difference_in_changes_between_members_as_percent_of_their_mean_size": 195.2}}}, {"quantity": "the barrier on the lowest free path found, in meV per formula unit", "methods_and_checks": ["DFT, from structures that the learned potential PET-MAD proposed. Each semilocal functional has its own relaxations, and any other method is a single point on those of r²SCAN+rVV10. A film is a bulk cell, strained from its own composition's stress-free polar phase. A barrier is its top over the starting state, so it leaves out the larger climb from any lower structure on the way. On a free path the rows of atoms needn't reverse in step, so its barrier depends on the cell's size. The main method is r²SCAN+rVV10. The other methods have only the saddle that is highest in the main one. Barriers have no measured values. The nearest checks against measurements follow, for r²SCAN+rVV10. The steepest slope of a uniform reversal's energy against its polarisation, on the route where it's least, against the coercive fields along c of (111) HfO2 films with Ce, Y or Zr: 7.7 times as large on 5 values (mark 50%). This missed our marks. Films switch by nuclei and moving walls."], "members": [{"member": "n = 0 (Hf16Zr16O64)", "note": "Its rows are in step at its top. Its own record lists a doubt. In PET-MAD the free path passes through a structure 68 meV per formula unit below both polar states. The barrier that is given counts from the start, and the climb out of that structure is larger. On the free path HSE06 has only a point at the r²SCAN+rVV10 top, and is much lower there. Its own top may lie elsewhere on that path and be higher.", "r²SCAN+rVV10": 19.9, "r²SCAN": 12.5, "PBEsol": 17.5, "LDA": 27.0, "HSE06": 10.0}, {"member": "n = 1 (Zr16Hf15MgO63)", "note": "Its rows are in step at its top. Its own record lists a doubt. In PET-MAD the free path passes through a structure 73 meV per formula unit below both polar states. The barrier that is given counts from the start, and the climb out of that structure is larger. The structure found as the free path's top lies no higher than an end of its path in HSE06 (10.3 meV per formula unit), so it's no top there, and isn't given as a barrier.", "r²SCAN+rVV10": 16.6, "r²SCAN": 11.7, "PBEsol": 15.3, "LDA": 22.8}, {"member": "n = 2 (Hf15Zr15Mg2O62)", "r²SCAN+rVV10": 21.7, "r²SCAN": 17.8, "PBEsol": 19.8, "LDA": 22.2, "HSE06": 17.5}], "agreement": {"margin": 2.0, "all methods": {"on_each_member's_sign": {"agree": 3, "disagree": 0}, "on_each_pair's_order": {"agree": 0, "disagree": 1, "too_close_to_tell": 2}}, "r²SCAN against r²SCAN+rVV10": {"on_each_member's_sign": {"agree": 3, "disagree": 0}, "on_each_pair's_order": {"agree": 1, "disagree": 0, "too_close_to_tell": 2}, "mean_difference": -5.4, "mean_absolute_difference_as_percent_of_the_mean_size": 27.8, "mean_absolute_difference_in_changes_between_members_as_percent_of_their_mean_size": 68.6}, "PBEsol against r²SCAN+rVV10": {"on_each_member's_sign": {"agree": 3, "disagree": 0}, "on_each_pair's_order": {"agree": 2, "disagree": 0, "too_close_to_tell": 1}, "mean_difference": -1.87, "mean_absolute_difference_as_percent_of_the_mean_size": 9.6, "mean_absolute_difference_in_changes_between_members_as_percent_of_their_mean_size": 21.6}, "LDA against r²SCAN+rVV10": {"on_each_member's_sign": {"agree": 3, "disagree": 0}, "on_each_pair's_order": {"agree": 1, "disagree": 0, "too_close_to_tell": 2}, "mean_difference": 4.6, "mean_absolute_difference_as_percent_of_the_mean_size": 23.7, "mean_absolute_difference_in_changes_between_members_as_percent_of_their_mean_size": 129.4}, "HSE06 against r²SCAN+rVV10": {"on_each_member's_sign": {"agree": 2, "disagree": 0}, "on_each_pair's_order": {"agree": 0, "disagree": 0, "too_close_to_tell": 1}, "mean_difference": -7.05, "mean_absolute_difference_as_percent_of_the_mean_size": 33.9, "mean_absolute_difference_in_changes_between_members_as_percent_of_their_mean_size": null}}}, {"quantity": "the polarisation that reverses by the tetragonal structure, in μC/cm²", "methods_and_checks": ["DFT, from structures that the learned potential PET-MAD proposed. Each semilocal functional has its own relaxations, and any other method is a single point on those of r²SCAN+rVV10. A film is a bulk cell, strained from its own composition's stress-free polar phase. The nearest checks against measurements follow, for r²SCAN+rVV10. The polarisation by the tetragonal route, against spontaneous ones inferred from Y-doped HfO2 films: 12% off on 3 values (mark 20%). This met our marks. That polarisation, against √3 times the remanent one of (111) HfO2 films with Ce, Y or Zr: 2.1 times as large on 5 values (mark 20%); the changes are 46% off; 2 of 2 go the right way. This missed our marks. A remanent value counts only the part of a film that is polar and switches."], "members": [{"member": "n = 0 (Hf16Zr16O64)", "r²SCAN+rVV10": 46.0, "r²SCAN": 43.3, "PBEsol": 46.9, "LDA": 50.5}, {"member": "n = 1 (Zr16Hf15MgO63)", "r²SCAN+rVV10": 42.5, "r²SCAN": 39.8, "PBEsol": 43.4, "LDA": 46.6}, {"member": "n = 2 (Hf15Zr15Mg2O62)", "note": "Its own record lists a doubt. In r²SCAN, the reversed state of the route by the tetragonal structure distorted past our own limits for counting it as that phase, or changed its variant.", "r²SCAN+rVV10": 39.9, "PBEsol": 40.9, "LDA": 43.7}], "agreement": {"margin": 0.3, "all methods": {"on_each_member's_sign": {"agree": 3, "disagree": 0}, "on_each_pair's_order": {"agree": 3, "disagree": 0}}, "PBEsol against r²SCAN+rVV10": {"on_each_member's_sign": {"agree": 3, "disagree": 0}, "on_each_pair's_order": {"agree": 3, "disagree": 0}, "mean_difference": 0.933, "mean_absolute_difference_as_percent_of_the_mean_size": 2.2, "mean_absolute_difference_in_changes_between_members_as_percent_of_their_mean_size": 1.6}, "LDA against r²SCAN+rVV10": {"on_each_member's_sign": {"agree": 3, "disagree": 0}, "on_each_pair's_order": {"agree": 3, "disagree": 0}, "mean_difference": 4.13, "mean_absolute_difference_as_percent_of_the_mean_size": 9.7, "mean_absolute_difference_in_changes_between_members_as_percent_of_their_mean_size": 11.5}, "r²SCAN against r²SCAN+rVV10": {"on_each_member's_sign": {"agree": 2, "disagree": 0}, "on_each_pair's_order": {"agree": 1, "disagree": 0}, "mean_difference": -2.7, "mean_absolute_difference_as_percent_of_the_mean_size": 6.1, "mean_absolute_difference_in_changes_between_members_as_percent_of_their_mean_size": 0.0}}}, {"quantity": "the polarisation that reverses across the cation planes, in μC/cm²", "methods_and_checks": ["DFT, from structures that the learned potential PET-MAD proposed. Each semilocal functional has its own relaxations, and any other method is a single point on those of r²SCAN+rVV10. A film is a bulk cell, strained from its own composition's stress-free polar phase. The nearest checks against measurements follow, for r²SCAN+rVV10. The polarisation by the tetragonal route, against spontaneous ones inferred from Y-doped HfO2 films: 12% off on 3 values (mark 20%). This met our marks. That polarisation, against √3 times the remanent one of (111) HfO2 films with Ce, Y or Zr: 2.1 times as large on 5 values (mark 20%); the changes are 46% off; 2 of 2 go the right way. This missed our marks. A remanent value counts only the part of a film that is polar and switches."], "members": [{"member": "n = 0 (Hf16Zr16O64)", "r²SCAN+rVV10": 70.4, "r²SCAN": 72.5, "PBEsol": 69.8, "LDA": 68.1}, {"member": "n = 1 (Zr16Hf15MgO63)", "r²SCAN+rVV10": 69.3, "r²SCAN": 71.4, "PBEsol": 68.7, "LDA": 67.3}, {"member": "n = 2 (Hf15Zr15Mg2O62)", "r²SCAN+rVV10": 70.4, "r²SCAN": 71.9, "PBEsol": 69.8, "LDA": 69.0}], "agreement": {"margin": 0.3, "all methods": {"on_each_member's_sign": {"agree": 3, "disagree": 0}, "on_each_pair's_order": {"agree": 2, "disagree": 1}}, "r²SCAN against r²SCAN+rVV10": {"on_each_member's_sign": {"agree": 3, "disagree": 0}, "on_each_pair's_order": {"agree": 2, "disagree": 0, "too_close_to_tell": 1}, "mean_difference": 1.9, "mean_absolute_difference_as_percent_of_the_mean_size": 2.7, "mean_absolute_difference_in_changes_between_members_as_percent_of_their_mean_size": 54.5}, "PBEsol against r²SCAN+rVV10": {"on_each_member's_sign": {"agree": 3, "disagree": 0}, "on_each_pair's_order": {"agree": 2, "disagree": 0, "too_close_to_tell": 1}, "mean_difference": -0.6, "mean_absolute_difference_as_percent_of_the_mean_size": 0.9, "mean_absolute_difference_in_changes_between_members_as_percent_of_their_mean_size": 0.0}, "LDA against r²SCAN+rVV10": {"on_each_member's_sign": {"agree": 3, "disagree": 0}, "on_each_pair's_order": {"agree": 2, "disagree": 0, "too_close_to_tell": 1}, "mean_difference": -1.9, "mean_absolute_difference_as_percent_of_the_mean_size": 2.7, "mean_absolute_difference_in_changes_between_members_as_percent_of_their_mean_size": 81.8}}}]}